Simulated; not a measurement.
{"formula": "Ca6NiAg2", "space_group": "P2_1/c", "property": "relaxed structure and formation energy", "method": {"name": "r²SCAN", "program": "dft", "known_error": "On alloys and other crystals with few anions or none in our tests, it missed measured formation enthalpies by 0.05 eV per atom and volumes by 1.5% on average. Its competing phases and elements may have used any of our builds. Put on one zero, their energies agreed within 0.13 meV per atom in nine of ten, but about one magnetic run in fifty ended in another state."}, "notes": ["A learned potential took the relaxation's first steps, and DFT finished it. No distortion of lower symmetry was looked for, except any that an order of spins or orbitals brings, so the crystal may be unstable against one.", "The hull is built from a list of measured and predicted phases of these elements, in the same method. Most of those were relaxed by a learned potential and then loosely by DFT, which in a few left the potential's cell as it was.", "In our tests the cohesive energies of 22 transition metals missed by 0.4 eV per atom on average, and a compound carries its elements' errors in proportion.", "The states at the Fermi level are averaged over about 0.1 eV.", "A label such as Ca1 counts that element's sites, in the structure's order.", "The formation energy is relative to fcc Ca, ferromagnetic fcc Ni and fcc Ag.", "Our list of phases has no other structure of this formula, so none was compared."], "structure": {"cell": {"a": 6.871, "b": 7.966, "c": 12.152, "beta": 123.18}, "sites": [["Ca", "4e", 0.0958, 0.1877, 0.4406], ["Ca", "4e", 0.2748, 0.6692, 0.4388], ["Ca", "4e", 0.3839, 0.033, 0.2502], ["Ni", "2a", 0, 0, 0], ["Ag", "4e", 0.1861, 0.1166, 0.742]], "relaxed_in": "r²SCAN", "before_relaxation": {"source": "a calculated one from the Alexandria database", "space_group": "P2_1/c", "cell": {"a": 6.871, "b": 8.034, "c": 12.162, "beta": 123.09}, "sites": [["Ca", "4e", 0.0959, 0.1878, 0.4417], ["Ca", "4e", 0.2791, 0.6709, 0.4406], ["Ca", "4e", 0.3831, 0.0321, 0.2515], ["Ni", "2a", 0, 0, 0], ["Ag", "4e", 0.1845, 0.1162, 0.7423]]}}, "values": {"formation_energy_eV_per_atom": -0.137, "energy_above_hull_meV_per_atom": 47, "cohesive_energy_eV_per_atom": 2.68, "band_gap_eV": 0.0, "states_at_fermi_level_per_eV_per_atom": 0.54, "unenhanced_sommerfeld_coefficient_mJ_per_K2_per_mol_of_atoms": 1.28, "density_g_per_cm3": 3.07, "volume_Å3_per_atom": 30.93, "magnetic_order": "none", "dimensions_of_bonding": 3, "is_polar": false, "nearest_neighbours_Å": {"Ca–Ni": 2.73, "Ca–Ag": 3.08}, "neighbours": {"Ca1": "1 Ni at 2.77 Å and 3 Ag (1 at 3.14, 1 at 3.21 and 1 at 3.41 Å)", "Ca2": "1 Ni at 2.73 Å and 3 Ag (1 at 3.11, 1 at 3.19 and 1 at 3.64 Å)", "Ca3": "1 Ni at 2.74 Å and 2 Ag at 3.08 and 3.14 Å", "Ni": "6 Ca (2 at 2.73, 2 at 2.74 and 2 at 2.77 Å) [octahedron, angles 86 to 94°]", "Ag": "8 Ca at 3.08 to 3.64 Å"}, "shortest_distances_of_other_pairs_Å": {"Ca–Ca": 3.74, "Ni–Ag": 3.94}, "lowest_mixture_of_other_formulas": [{"formula": "Ca3Ag", "space_group": "Pnma", "share_of_atoms": 0.389, "formation_energy_eV_per_atom": -0.178, "structure_is_by_analogy": true}, {"formula": "Ca5Ag3", "space_group": "I4/mcm", "share_of_atoms": 0.333, "formation_energy_eV_per_atom": -0.257, "structure_is_from": "the Materials Project"}, {"formula": "Ca3Ni2", "space_group": "C2/m", "share_of_atoms": 0.278, "formation_energy_eV_per_atom": -0.102, "structure_is_from": "our own calculations"}], "energy_above_that_mixture_meV_per_atom": 47}, "notes_on_the_results": {"notes": ["No lower state came from starting with parallel or opposed spins."]}, "run_times": {"relaxation_and_ground_state": ["The learned potential PET-OMat, first guess at the structure, which DFT may not use (18 atoms): 8 s on 4 vCPUs (Intel Xeon).", "r²SCAN single point (18 atoms, 24 k-points, spin-polarised): 79 s on 4 vCPUs (AMD EPYC).", "r²SCAN single point, 12 runs (18 atoms): from 10 s (60 k-points, light settings) to 42 s (60 k-points, spin-polarised, light settings) on 16 vCPUs, summing to 5.4 min.", "r²SCAN relaxation (18 atoms, 72 k-points, 4 steps): 23 s on 16 vCPUs (Intel Xeon).", "r²SCAN single point with band energies (18 atoms, 90 k-points, bands at 159 k-points): 29 s on 16 vCPUs (AMD EPYC).", "Together these used 1.8 vCPU-hours."]}}